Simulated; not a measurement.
{"formula": "Mo2Ga", "space_group": "I4/mmm", "property": "electric field gradients and quadrupole couplings", "method": {"name": "r²SCAN", "program": "dft", "known_error": "In our tests on 74 crystals, 83 quadrupole couplings of various elements lay typically 10% from the measured ones, and within 25% four times in five, though small ones can be far off."}, "notes": ["The gradients are for atoms at rest. Vzz is the tensor's principal value of largest size. A coupling is the size of eQVzz/h, for the isotope's tabulated quadrupole moment Q (Stone, IAEA, INDC(NDS)-0833, 2021)."], "caution": "Some of these results are doubtful; see the notes after them.", "structure": {"cell": {"a": 3.248, "c": 8.687}, "sites": [["Mo", "4e", 0, 0, 0.3267], ["Ga", "2a", 0, 0, 0]], "relaxed_in": "r²SCAN", "starting_structure": "a calculated one from the Alexandria database"}, "values": {"sites": {"Mo": {"Vzz_1e21_V_per_m2": -5.49, "asymmetry": 0.0, "isotope": "95Mo", "quadrupole_coupling_size_MHz": 2.92, "highest_NQR_line_MHz": 0.876}, "Ga": {"Vzz_1e21_V_per_m2": -4.82, "asymmetry": 0.0, "Vzz_axis": "along c (towards a neighbouring Mo)", "isotope": "69Ga", "quadrupole_coupling_size_MHz": 20.0, "highest_NQR_line_MHz": 9.98}}}, "ground_state": {"method": "r²SCAN", "program": "dft", "energy_above_hull_meV_per_atom": 102, "magnetic_order": "none"}, "notes_on_the_results": {"notes": ["By Löwdin's projections, Ga's p orbital along the axis of Vzz holds 0.87 electrons, and the two across it 0.75 each on average. These counts move charge from anions to cations, so they compare only between sites with like neighbours, and to about 0.03 electron. In our tests an imbalance of under 0.2 electron followed the gradient poorly.", "At Mo, a coarser mesh of k-points may change the gradient by up to a quarter, or by 0.04 × 10²¹ V/m² where it is small."]}, "run_times": {"this_property": ["r²SCAN single point with electric field gradients (3 atoms, 23,328 k-points): 13 s on 16 vCPUs (Intel Xeon).", "r²SCAN single point with electric field gradients (3 atoms, 9,000 k-points): 22 s on 4 vCPUs (Intel Xeon).", "r²SCAN single point (3 atoms, 4,608 k-points): 15 s on 4 vCPUs (Intel Xeon).", "Together these used 5.9 vCPU-minutes."]}}